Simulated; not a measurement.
{"material": "amorphous Y₀.₈Ta₀.₂O₁.₇ on SiGe₃", "family": "amorphous insulators on silicon, germanium and other cubic channels", "design": {"channel": "SiGe3", "host": "Y", "guest": "Ta", "share": 0.2, "nitrogen": 0}, "what": "one periodic stack of amorphous Y₀.₈Ta₀.₂O₁.₇ and SiGe₃(001), with two interfaces", "formula": "Ta9Y35Ge64O91Si24", "method": "A stack is periodic, with two abrupt interfaces on SiGe₃(001), and has no native oxide, interlayer, hydrogen or fixed charge. The insulator has just enough extra anions to take the electrons of the faces' cut bonds. The channel is an unstrained, ordered cell of eight atoms, and not a random alloy. The insulator was melted and quenched between the faces by the learned potential PET-MAD, with every mass set to 25 u, under restraints that keep the channel whole, its back bonds free of anions, the anions apart and the film unpolarised. Then r²SCAN relaxed it for up to about eight steps at one k-point, with the channel's inner planes held, and lined up the two sides by the potentials at their atoms. The insulator's edges are medians over 6 cells of the glass alone, which PET-MAD quenched and r²SCAN relaxed. They are from PBE0 with 1/ε∞ of exact exchange, in one snapshot of PET-MAD's zero-point and 300 K vibrations. The channel's edges are HSE06's at r²SCAN's lattice, with the valence edge raised as spin–orbit coupling raises r²SCAN's. The code is our DFT code, but for the channel's lattice and spin–orbit shift and the glass's ε∞, which are VASP's.", "check_against_measurements": {"summary": "This method failed its check, against internal photoemission from one group on 12 channels and photoemission from seven groups on silicon. Between channels, a change in the insulator's conduction edge over the channel's valence edge was 0.68 eV off (root mean square), where 0.5 was allowed and predicting no change gives 0.70. A change of insulator was 0.69 eV off for electrons, against 0.64, and 0.87 for holes, against 0.92. Without silica, both were about twice as far off as predicting no change. Against internal photoemission, the conduction edges of insulators other than silica lay 0.5 eV too low on silicon, on average, and 0.5 eV too high on germanium. Barriers for holes were 0.7 eV too high on average, and Al₂O₃'s and HfO₂'s on silicon 0.9 to 2.3 eV too high. Nine of the alloy channels weren't compared, SiGe among them. The channel's gap, which the barrier for electrons subtracts, is unchecked, as are the density, the permittivity and the bonds.", "properties": {}}, "caveats": ["The potential feels no long-range field, and it sets where the ions near the interface end up, and so the interface's dipole. Melting eight pairs again in r²SCAN moved their mean barriers by up to 0.7 eV, and the standard errors leave that out.", "A stack has a gap if r²SCAN gives it over 0.3 eV at its one k-point. The others are averaged in, and the mean is unsound if they are the majority.", "By our own rule, a cell is partly crystallised if its cations' strongest Bragg peak is over half a perfect crystal's. Glassy ones have 0.15 to 0.4 of it, and some lie between.", "The hybrid's gaps of these glasses can miss those of real films by about 2 eV either way. Silica's is 9.9 eV against a measured 8.9 (Afanas'ev and Stesmans, 2000)."], "this_stack": {"electron_barrier_ev": 2.355, "hole_barrier_ev": 2.665, "r2scan_gap_at_one_k_point_ev": 0.33}, "mean_of_all_stacks": {"electron_barrier_ev": 2.164, "hole_barrier_ev": 2.856, "percent_with_a_gap": 90.0}, "partly_crystallised": false, "strongest_bragg_peak_of_the_cations": 0.233, "mean_atom_of_the_channel_faces": {"bonds_to_insulator_anions": 1.938, "bonds_to_insulator_cations": 0.0, "bonds_along_the_face": 0.125, "share_with_under_four_bonds": 0.0}, "largest_force_left_ev_angstrom": 1.944, "quench_ps": 13.8, "structure_from_learned_potential": {"lattice_angstrom": [[11.229, 0.0, 0.0], [0.0, 11.229, 0.0], [0.0, 0.0, 31.703]], "sites_fractional": [["Ge", 0.0376, 0.0213, 0.4428], ["Ge", 0.2283, 0.258, 0.4404], ["Ge", 0.0098, 0.5308, 0.4454], ["Ge", 0.2326, 0.7416, 0.438], ["Ge", 0.532, 0.042, 0.4429], ["Ge", 0.6977, 0.1949, 0.4405], ["Ge", 0.5482, 0.5132, 0.4502], ["Ge", 0.7305, 0.7638, 0.4376], ["Ge", 0.3725, 0.1338, 0.4004], ["Ge", 0.3817, 0.6128, 0.4037], ["Ge", 0.873, 0.1169, 0.4016], ["Ge", 0.8732, 0.6381, 0.3985], ["Si", 0.1134, 0.3882, 0.3968], ["Si", 0.1308, 0.8825, 0.3932], ["Si", 0.6343, 0.3712, 0.3993], ["Si", 0.614, 0.8908, 0.3947], ["Si", 0.2572, 0.0048, 0.3539], ["Si", 0.2506, 0.4999, 0.3559], ["Si", 0.7509, 0.9999, 0.354], ["Si", 0.7537, 0.5007, 0.3561], ["Ge", 0.9939, 0.2515, 0.3561], ["Ge", 0.0018, 0.7556, 0.3534], ["Ge", 0.5009, 0.256, 0.3552], ["Ge", 0.4959, 0.7489, 0.3561], ["Ge", 0.1264, 0.1236, 0.3099], ["Ge", 0.3736, 0.3764, 0.3099], ["Ge", 0.1264, 0.6236, 0.3099], ["Ge", 0.3736, 0.8764, 0.3099], ["Ge", 0.6264, 0.1236, 0.3099], ["Ge", 0.8736, 0.3764, 0.3099], ["Ge", 0.6264, 0.6236, 0.3099], ["Ge", 0.8736, 0.8764, 0.3099], ["Ge", 0.0014, 0.9986, 0.2647], ["Ge", 0.2486, 0.2514, 0.2647], ["Ge", 0.0014, 0.4986, 0.2647], ["Ge", 0.2486, 0.7514, 0.2647], ["Ge", 0.5014, 0.9986, 0.2647], ["Ge", 0.7486, 0.2514, 0.2647], ["Ge", 0.5014, 0.4986, 0.2647], ["Ge", 0.7486, 0.7514, 0.2647], ["Ge", 0.3736, 0.1236, 0.2204], ["Ge", 0.3736, 0.6236, 0.2204], ["Ge", 0.8736, 0.1236, 0.2204], ["Ge", 0.8736, 0.6236, 0.2204], ["Si", 0.1264, 0.3764, 0.2204], ["Si", 0.1264, 0.8764, 0.2204], ["Si", 0.6264, 0.3764, 0.2204], ["Si", 0.6264, 0.8764, 0.2204], ["Si", 0.2486, 0.9986, 0.1771], ["Si", 0.2486, 0.4986, 0.1771], ["Si", 0.7486, 0.9986, 0.1771], ["Si", 0.7486, 0.4986, 0.1771], ["Ge", 0.0014, 0.2514, 0.1771], ["Ge", 0.0014, 0.7514, 0.1771], ["Ge", 0.5014, 0.2514, 0.1771], ["Ge", 0.5014, 0.7514, 0.1771], ["Ge", 0.1264, 0.1236, 0.1328], ["Ge", 0.3736, 0.3764, 0.1328], ["Ge", 0.1264, 0.6236, 0.1328], ["Ge", 0.3736, 0.8764, 0.1328], ["Ge", 0.6264, 0.1236, 0.1328], ["Ge", 0.8736, 0.3764, 0.1328], ["Ge", 0.6264, 0.6236, 0.1328], ["Ge", 0.8736, 0.8764, 0.1328], ["Ge", 0.0065, 0.9929, 0.0853], ["Ge", 0.2498, 0.2546, 0.0881], ["Ge", 0.9994, 0.4986, 0.0856], ["Ge", 0.2545, 0.7498, 0.0838], ["Ge", 0.5056, 0.9924, 0.0891], ["Ge", 0.7547, 0.2521, 0.085], ["Ge", 0.5069, 0.4937, 0.086], ["Ge", 0.7596, 0.7433, 0.0867], ["Ge", 0.3808, 0.1239, 0.0491], ["Ge", 0.3834, 0.6171, 0.0385], ["Ge", 0.8837, 0.1193, 0.0395], ["Ge", 0.8757, 0.6158, 0.0362], ["Si", 0.1292, 0.3787, 0.0422], ["Si", 0.13, 0.8735, 0.0377], ["Si", 0.6457, 0.3894, 0.0402], ["Si", 0.6352, 0.8717, 0.046], ["Si", 0.2476, 0.0221, 0.0051], ["Si", 0.2357, 0.5098, 0.9971], ["Si", 0.7372, 0.0041, 0.0023], ["Si", 0.7551, 0.5261, 0.9769], ["Ge", 0.0389, 0.2309, 0.9945], ["Ge", 0.0302, 0.724, 0.9872], ["Ge", 0.524, 0.2331, 0.0065], ["Ge", 0.5405, 0.7364, 0.9961], ["Y", 0.9169, 0.9885, 0.7914], ["Y", 0.3389, 0.4155, 0.6402], ["Ta", 0.603, 0.6904, 0.9031], ["O", 0.2507, 0.2316, 0.7847], ["O", 0.9386, 0.4739, 0.4899], ["O", 0.6208, 0.2423, 0.6895], ["O", 0.6309, 0.2585, 0.8782], ["O", 0.5905, 0.7857, 0.5554], ["O", 0.0685, 0.5, 0.7894], ["O", 0.4638, 0.2484, 0.9542], ["O", 0.7677, 0.7092, 0.8916], ["O", 0.474, 0.9777, 0.5928], ["O", 0.555, 0.6561, 0.7805], ["Ta", 0.3974, 0.9395, 0.9148], ["Y", 0.4051, 0.8538, 0.5313], ["Ta", 0.5886, 0.0449, 0.7724], ["Y", 0.1776, 0.1811, 0.7178], ["O", 0.2571, 0.0262, 0.679], ["O", 0.6335, 0.6449, 0.4517], ["O", 0.3719, 0.3421, 0.8748], ["Y", 0.4723, 0.3102, 0.7401], ["O", 0.7947, 0.9302, 0.8422], ["Y", 0.2052, 0.873, 0.729], ["O", 0.625, 0.8785, 0.7651], ["Y", 0.2559, 0.2592, 0.9252], ["O", 0.5179, 0.8124, 0.9445], ["O", 0.0482, 0.2815, 0.9406], ["O", 0.4798, 0.0856, 0.7321], ["Y", 0.1838, 0.0746, 0.8213], ["O", 0.0969, 0.0348, 0.7599], ["O", 0.8663, 0.816, 0.7624], ["O", 0.8072, 0.2063, 0.6351], ["O", 0.5751, 0.4648, 0.5021], ["O", 0.5199, 0.7156, 0.6287], ["Y", 0.4486, 0.0911, 0.6634], ["Y", 0.87, 0.0171, 0.6195], ["Y", 0.7531, 0.2893, 0.8127], ["O", 0.2621, 0.8355, 0.4806], ["O", 0.7125, 0.2208, 0.4948], ["O", 0.0474, 0.9496, 0.8513], ["O", 0.1085, 0.7428, 0.7711], ["Y", 0.2161, 0.4066, 0.8205], ["O", 0.2831, 0.4407, 0.955], ["O", 0.3782, 0.789, 0.7352], ["O", 0.6897, 0.6656, 0.6961], ["O", 0.1619, 0.6234, 0.9755], ["Y", 0.7587, 0.5963, 0.6355], ["O", 0.0456, 0.112, 0.616], ["O", 0.889, 0.3814, 0.8698], ["O", 0.1319, 0.8008, 0.6697], ["O", 0.1377, 0.5642, 0.8739], ["Ta", 0.6615, 0.314, 0.6342], ["Y", 0.5316, 0.4049, 0.9154], ["O", 0.9307, 0.3964, 0.567], ["O", 0.9545, 0.6093, 0.6167], ["O", 0.6398, 0.1158, 0.9911], ["O", 0.8149, 0.3363, 0.7543], ["O", 0.4728, 0.5896, 0.9276], ["O", 0.955, 0.7112, 0.8371], ["O", 0.2827, 0.3526, 0.4787], ["O", 0.0053, 0.7615, 0.9333], ["O", 0.5383, 0.0263, 0.901], ["Y", 0.1099, 0.6058, 0.6644], ["O", 0.9381, 0.1774, 0.8272], ["O", 0.0054, 0.9423, 0.487], ["O", 0.5974, 0.47, 0.6212], ["O", 0.9375, 0.6987, 0.5247], ["O", 0.3346, 0.9624, 0.969], ["O", 0.2622, 0.9018, 0.8057], ["Y", 0.47, 0.1724, 0.8536], ["Y", 0.5911, 0.126, 0.5552], ["O", 0.8788, 0.5388, 0.952], ["O", 0.5171, 0.217, 0.6157], ["O", 0.0131, 0.2471, 0.6951], ["Y", 0.4715, 0.655, 0.6966], ["O", 0.6901, 0.2906, 0.5731], ["Y", 0.1502, 0.9445, 0.6228], ["O", 0.2433, 0.8789, 0.568], ["O", 0.589, 0.9399, 0.6683], ["O", 0.6664, 0.65, 0.9699], ["O", 0.3975, 0.6583, 0.5217], ["Ta", 0.965, 0.5625, 0.5598], ["O", 0.4839, 0.0031, 0.8173], ["O", 0.8572, 0.0018, 0.6876], ["O", 0.7595, 0.8478, 0.4812], ["O", 0.815, 0.5881, 0.7863], ["O", 0.1463, 0.4207, 0.6355], ["O", 0.6859, 0.416, 0.9548], ["O", 0.3125, 0.0728, 0.8895], ["Y", 0.7931, 0.8106, 0.5469], ["O", 0.3045, 0.815, 0.8925], ["O", 0.7109, 0.99, 0.5767], ["Y", 0.5368, 0.5841, 0.5639], ["Y", 0.289, 0.6172, 0.909], ["O", 0.3065, 0.5803, 0.6716], ["Y", 0.6897, 0.128, 0.923], ["Ta", 0.9773, 0.6292, 0.7712], ["O", 0.9795, 0.8891, 0.5807], ["Y", 0.0945, 0.8189, 0.5285], ["O", 0.3816, 0.4619, 0.5752], ["Ta", 0.5918, 0.8633, 0.6139], ["Y", 0.8264, 0.1978, 0.7069], ["O", 0.7612, 0.5812, 0.562], ["Y", 0.4339, 0.8138, 0.8002], ["O", 0.1403, 0.2531, 0.8662], ["Ta", 0.4997, 0.5336, 0.8132], ["O", 0.6005, 0.5459, 0.8657], ["O", 0.5703, 0.2079, 0.7963], ["O", 0.9662, 0.5987, 0.7136], ["O", 0.8807, 0.121, 0.9076], ["O", 0.7735, 0.9567, 0.9558], ["Y", 0.943, 0.5791, 0.889], ["O", 0.7564, 0.093, 0.7669], ["O", 0.7838, 0.4189, 0.6658], ["Y", 0.8971, 0.9026, 0.8971], ["O", 0.3807, 0.4411, 0.7856], ["O", 0.6183, 0.4256, 0.7929], ["O", 0.5014, 0.0188, 0.4973], ["Y", 0.9983, 0.2957, 0.6279], ["Ta", 0.9718, 0.2424, 0.8805], ["Y", 0.7508, 0.8509, 0.7059], ["O", 0.5279, 0.4733, 0.7113], ["O", 0.1322, 0.63, 0.4626], ["O", 0.5575, 0.7878, 0.8599], ["Y", 0.2798, 0.5074, 0.5227], ["O", 0.7574, 0.8079, 0.625], ["O", 0.1307, 0.143, 0.4591], ["Y", 0.7204, 0.4944, 0.7329], ["O", 0.1278, 0.59, 0.5534], ["O", 0.1724, 0.1303, 0.981], ["Y", 0.7653, 0.3946, 0.5244], ["Y", 0.142, 0.7763, 0.8383], ["O", 0.3447, 0.2652, 0.689], ["O", 0.3652, 0.6258, 0.839], ["Y", 0.744, 0.7572, 0.8145]]}, "structure_after_r2scan": {"lattice_angstrom": [[11.229, 0.0, 0.0], [0.0, 11.229, 0.0], [0.0, 0.0, 31.703]], "sites_fractional": [["Ge", 0.0286, 0.0128, 0.4463], ["Ge", 0.2167, 0.2525, 0.4441], ["Ge", 0.0074, 0.5292, 0.4454], ["Ge", 0.2299, 0.7379, 0.4383], ["Ge", 0.5283, 0.0379, 0.4418], ["Ge", 0.6925, 0.1894, 0.4401], ["Ge", 0.5535, 0.5184, 0.4493], ["Ge", 0.7228, 0.763, 0.4347], ["Ge", 0.3657, 0.1344, 0.4024], ["Ge", 0.3809, 0.6087, 0.4053], ["Ge", 0.8696, 0.111, 0.403], ["Ge", 0.8707, 0.6372, 0.399], ["Si", 0.1113, 0.3838, 0.3982], ["Si", 0.127, 0.8808, 0.3951], ["Si", 0.6349, 0.3712, 0.3997], ["Si", 0.6087, 0.8876, 0.3926], ["Si", 0.2543, 0.0032, 0.3549], ["Si", 0.2483, 0.4969, 0.3563], ["Si", 0.7491, 0.9978, 0.3534], ["Si", 0.7532, 0.4996, 0.3557], ["Ge", 0.9916, 0.2479, 0.3566], ["Ge", 0.0008, 0.7545, 0.3535], ["Ge", 0.4983, 0.2541, 0.3558], ["Ge", 0.4919, 0.745, 0.3551], ["Ge", 0.1264, 0.1236, 0.3099], ["Ge", 0.3736, 0.3764, 0.3099], ["Ge", 0.1264, 0.6236, 0.3099], ["Ge", 0.3736, 0.8764, 0.3099], ["Ge", 0.6264, 0.1236, 0.3099], ["Ge", 0.8736, 0.3764, 0.3099], ["Ge", 0.6264, 0.6236, 0.3099], ["Ge", 0.8736, 0.8764, 0.3099], ["Ge", 0.0014, 0.9986, 0.2647], ["Ge", 0.2486, 0.2514, 0.2647], ["Ge", 0.0014, 0.4986, 0.2647], ["Ge", 0.2486, 0.7514, 0.2647], ["Ge", 0.5014, 0.9986, 0.2647], ["Ge", 0.7486, 0.2514, 0.2647], ["Ge", 0.5014, 0.4986, 0.2647], ["Ge", 0.7486, 0.7514, 0.2647], ["Ge", 0.3736, 0.1236, 0.2204], ["Ge", 0.3736, 0.6236, 0.2204], ["Ge", 0.8736, 0.1236, 0.2204], ["Ge", 0.8736, 0.6236, 0.2204], ["Si", 0.1264, 0.3764, 0.2204], ["Si", 0.1264, 0.8764, 0.2204], ["Si", 0.6264, 0.3764, 0.2204], ["Si", 0.6264, 0.8764, 0.2204], ["Si", 0.2486, 0.9986, 0.1771], ["Si", 0.2486, 0.4986, 0.1771], ["Si", 0.7486, 0.9986, 0.1771], ["Si", 0.7486, 0.4986, 0.1771], ["Ge", 0.0014, 0.2514, 0.1771], ["Ge", 0.0014, 0.7514, 0.1771], ["Ge", 0.5014, 0.2514, 0.1771], ["Ge", 0.5014, 0.7514, 0.1771], ["Ge", 0.1264, 0.1236, 0.1328], ["Ge", 0.3736, 0.3764, 0.1328], ["Ge", 0.1264, 0.6236, 0.1328], ["Ge", 0.3736, 0.8764, 0.1328], ["Ge", 0.6264, 0.1236, 0.1328], ["Ge", 0.8736, 0.3764, 0.1328], ["Ge", 0.6264, 0.6236, 0.1328], ["Ge", 0.8736, 0.8764, 0.1328], ["Ge", 0.0007, 0.9958, 0.0859], ["Ge", 0.2508, 0.2525, 0.0886], ["Ge", 0.999, 0.4965, 0.0869], ["Ge", 0.2548, 0.7474, 0.085], ["Ge", 0.5062, 0.9911, 0.0901], ["Ge", 0.7553, 0.2568, 0.0808], ["Ge", 0.5112, 0.4917, 0.082], ["Ge", 0.754, 0.7483, 0.087], ["Ge", 0.3743, 0.1126, 0.0496], ["Ge", 0.379, 0.616, 0.0381], ["Ge", 0.878, 0.1164, 0.037], ["Ge", 0.8728, 0.6184, 0.0402], ["Si", 0.1254, 0.3733, 0.0435], ["Si", 0.1243, 0.8706, 0.0415], ["Si", 0.6306, 0.3725, 0.0293], ["Si", 0.6314, 0.8755, 0.0442], ["Si", 0.2372, 0.0159, 0.0064], ["Si", 0.2279, 0.5067, 0.9995], ["Si", 0.7319, 0.0037, 0.9977], ["Si", 0.7522, 0.5445, 0.983], ["Ge", 0.0331, 0.2288, 0.9949], ["Ge", 0.0267, 0.724, 0.9934], ["Ge", 0.5145, 0.2061, 0.0024], ["Ge", 0.5274, 0.7406, 0.9973], ["Y", 0.9156, 0.9867, 0.7888], ["Y", 0.3432, 0.4028, 0.636], ["Ta", 0.5871, 0.6794, 0.904], ["O", 0.239, 0.2302, 0.7822], ["O", 0.9346, 0.4754, 0.4906], ["O", 0.6127, 0.2395, 0.6891], ["O", 0.6274, 0.2355, 0.883], ["O", 0.6042, 0.7867, 0.553], ["O", 0.0681, 0.5233, 0.7906], ["O", 0.4385, 0.2444, 0.955], ["O", 0.7484, 0.6879, 0.8906], ["O", 0.4762, 0.9725, 0.5912], ["O", 0.5548, 0.651, 0.7844], ["Ta", 0.373, 0.9298, 0.9142], ["Y", 0.4049, 0.8494, 0.5305], ["Ta", 0.5806, 0.0466, 0.7733], ["Y", 0.169, 0.1766, 0.7142], ["O", 0.255, 0.0183, 0.6785], ["O", 0.6288, 0.6544, 0.4589], ["O", 0.3731, 0.3389, 0.8781], ["Y", 0.4604, 0.3049, 0.7395], ["O", 0.7757, 0.9387, 0.852], ["Y", 0.2023, 0.8677, 0.7254], ["O", 0.6188, 0.8787, 0.7682], ["Y", 0.2453, 0.2578, 0.9259], ["O", 0.4987, 0.8027, 0.9447], ["O", 0.0419, 0.2794, 0.9415], ["O", 0.4754, 0.0823, 0.7316], ["Y", 0.1845, 0.0663, 0.8178], ["O", 0.0904, 0.0313, 0.7581], ["O", 0.8552, 0.8108, 0.7649], ["O", 0.8037, 0.204, 0.636], ["O", 0.5766, 0.4576, 0.5001], ["O", 0.5373, 0.7057, 0.6246], ["Y", 0.4448, 0.0841, 0.6624], ["Y", 0.8688, 0.0114, 0.6234], ["Y", 0.7472, 0.2825, 0.8125], ["O", 0.2574, 0.8299, 0.4818], ["O", 0.7059, 0.2066, 0.4954], ["O", 0.0485, 0.9472, 0.8467], ["O", 0.0859, 0.7585, 0.7691], ["Y", 0.2041, 0.4051, 0.8182], ["O", 0.2663, 0.439, 0.9563], ["O", 0.3728, 0.7766, 0.7327], ["O", 0.6823, 0.6613, 0.6976], ["O", 0.1502, 0.6207, 0.9813], ["Y", 0.745, 0.5962, 0.635], ["O", 0.0431, 0.1063, 0.6207], ["O", 0.8774, 0.3723, 0.87], ["O", 0.132, 0.7939, 0.6668], ["O", 0.1238, 0.5508, 0.8771], ["Ta", 0.6546, 0.3113, 0.634], ["Y", 0.5311, 0.3873, 0.917], ["O", 0.9317, 0.3868, 0.5653], ["O", 0.9401, 0.5966, 0.617], ["O", 0.6341, 0.1055, 0.98], ["O", 0.8075, 0.3374, 0.7551], ["O", 0.4676, 0.5718, 0.9314], ["O", 0.9473, 0.7312, 0.8495], ["O", 0.2649, 0.3448, 0.4845], ["O", 0.9946, 0.7617, 0.9416], ["O", 0.515, 0.0086, 0.8998], ["Y", 0.113, 0.5997, 0.6554], ["O", 0.9275, 0.1701, 0.8275], ["O", 0.9926, 0.9341, 0.4914], ["O", 0.5809, 0.4637, 0.6226], ["O", 0.9211, 0.6987, 0.5262], ["O", 0.3164, 0.9527, 0.9692], ["O", 0.2595, 0.8912, 0.8036], ["Y", 0.4596, 0.1648, 0.856], ["Y", 0.5842, 0.1246, 0.5542], ["O", 0.8505, 0.5265, 0.9481], ["O", 0.507, 0.2158, 0.6153], ["O", 0.0049, 0.2507, 0.695], ["Y", 0.4664, 0.6497, 0.691], ["O", 0.6836, 0.2866, 0.5731], ["Y", 0.1494, 0.9397, 0.6207], ["O", 0.2432, 0.8694, 0.5675], ["O", 0.5772, 0.9276, 0.6676], ["O", 0.6562, 0.6557, 0.973], ["O", 0.3948, 0.655, 0.5225], ["Ta", 0.9476, 0.557, 0.5592], ["O", 0.4708, 0.0017, 0.8165], ["O", 0.8479, 0.0022, 0.6924], ["O", 0.7575, 0.8648, 0.4736], ["O", 0.8149, 0.5903, 0.7878], ["O", 0.1488, 0.409, 0.6329], ["O", 0.6628, 0.422, 0.9801], ["O", 0.2943, 0.066, 0.8898], ["Y", 0.8019, 0.8446, 0.5374], ["O", 0.2816, 0.8022, 0.8933], ["O", 0.7125, 0.9938, 0.5779], ["Y", 0.5377, 0.5746, 0.5602], ["Y", 0.282, 0.6018, 0.9081], ["O", 0.3078, 0.5745, 0.6638], ["Y", 0.6996, 0.0643, 0.9052], ["Ta", 0.9672, 0.6355, 0.7643], ["O", 0.981, 0.8896, 0.5812], ["Y", 0.0945, 0.8034, 0.5291], ["O", 0.379, 0.4558, 0.5718], ["Ta", 0.5998, 0.8603, 0.6107], ["Y", 0.82, 0.2006, 0.707], ["O", 0.7564, 0.5536, 0.5626], ["Y", 0.4335, 0.8106, 0.7961], ["O", 0.1342, 0.2518, 0.8654], ["Ta", 0.4912, 0.5256, 0.8144], ["O", 0.5839, 0.5297, 0.8683], ["O", 0.5582, 0.2055, 0.7987], ["O", 0.97, 0.5944, 0.709], ["O", 0.894, 0.1079, 0.9089], ["O", 0.7769, 0.9401, 0.9549], ["Y", 0.9289, 0.5674, 0.8869], ["O", 0.7489, 0.0949, 0.7702], ["O", 0.7685, 0.4191, 0.6667], ["Y", 0.9194, 0.8887, 0.8951], ["O", 0.3736, 0.4315, 0.7867], ["O", 0.6121, 0.4207, 0.7953], ["O", 0.5005, 0.0128, 0.4967], ["Y", 0.9949, 0.2918, 0.6264], ["Ta", 0.9673, 0.2353, 0.88], ["Y", 0.736, 0.8488, 0.7055], ["O", 0.516, 0.4729, 0.7142], ["O", 0.1281, 0.629, 0.4648], ["O", 0.5401, 0.7753, 0.8606], ["Y", 0.2669, 0.5087, 0.5235], ["O", 0.7613, 0.8155, 0.63], ["O", 0.1201, 0.1357, 0.4627], ["Y", 0.7063, 0.4929, 0.7344], ["O", 0.115, 0.5959, 0.5566], ["O", 0.1635, 0.1259, 0.9832], ["Y", 0.7645, 0.3802, 0.5226], ["Y", 0.1397, 0.7632, 0.8346], ["O", 0.3393, 0.2579, 0.6878], ["O", 0.35, 0.6118, 0.8401], ["Y", 0.7355, 0.7564, 0.8172]]}, "definitions": "The barrier for holes is the channel's valence edge less the insulator's, and that for electrons is the insulator's conduction edge less the channel's. By our own rule, the glass's valence edge passes over one filled level for every 20 anions, which in oxides usually puts it 0.2 to 0.7 eV under the highest, and with nitrogen can put it further. Its conduction edge passes over up to as many empty levels that are spread over fewer than ten atoms.", "run_times": ["r²SCAN and HSE06 on the channel's crystal in our DFT code (8 atoms): 227 s on 16 vCPUs (AMD EPYC).", "melt, quench and vibrations of the glass with PET-MAD, 6 runs (97 atoms): 1,615 to 3,636 s each on 4 vCPUs (AMD EPYC).", "r²SCAN relaxation of the glass in our DFT code, 6 runs (97 atoms): 122 to 611 s each on 16 vCPUs (AMD EPYC, Intel Xeon).", "levels of the glass in our DFT code, once with HSE06 and twice with dielectric-dependent PBE0, 6 runs (97 atoms): 213 to 469 s each on 16 vCPUs (AMD EPYC, Intel Xeon).", "melt and quench of the insulator on the channel with PET-MAD, 10 runs (223 atoms): 535 to 1,712 s each on 16 vCPUs (AMD EPYC, Intel Xeon).", "r²SCAN relaxation of the stack in our DFT code, 10 runs (223 atoms): 202 to 506 s each on 16 vCPUs (AMD EPYC, Intel Xeon)."]}